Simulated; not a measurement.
{"formula": "La4Co4Ga", "space_group": "C2/m", "property": "Bader charges", "method": {"name": "r²SCAN, with Bader's analysis of the density", "program": "our DFT code", "known_error": "In our tests on over 100 crystals, our DFT code's and VASP's mean charges of an element differed by 0.01 e in the median, and by about 0.3 e at most, in perchlorates, where our DFT code's match a calculation with all the electrons."}, "notes": ["Sites are numbered by element in the order of the structure's list, and are given only where an element's atoms differ by 0.05 e or more.", "A Bader charge is not an oxidation state: in a salt it's usually smaller, and in an alloy it also counts how the atoms share the space.", "Our own script averages the atoms' charges, and gives any maximum of the density on a bond between two like atoms of a non-metal or metalloid to those atoms.", "Electrons between the atoms, as in an electride, count as an atom's unless the density has a maximum there.", "The remaining notes are on the crystal's structure and ground state.", "r²SCAN puts the magnetic metals Cr, Fe and Co too low in energy beside many of their compounds, so one that has been made can seem unstable, most of all where that element is among its competing phases.", "r²SCAN can give a metal moments that are too large, or that the real one lacks, and can choose the wrong order."], "values": {"mean_charges_e": {"La": 1.06, "Co": -0.9, "Ga": -0.64}, "charges_of_unlike_sites_e": {"La1": 1.03, "La2": 1.09, "Co1": -1.07, "Co2": -0.73}, "mean_basin_volumes_Å3": {"La": 24.9, "Co": 19.6, "Ga": 21.2}}, "structure": {"cell": {"a": 10.799, "b": 4.332, "c": 9.019, "beta": 109.19}, "sites": [["La", "4i", 0.1187, 0, 0.3799], ["La", "4i", 0.2244, 0, 0.8351], ["Co", "4i", 0.441, 0, 0.3664], ["Co", "4i", 0.4741, 0, 0.1242], ["Ga", "2a", 0, 0, 0]], "relaxed_in": "r²SCAN", "starting_structure": "a guess, made by putting other elements into another crystal's structure, and relaxing or resizing it with learned potentials"}, "ground_state": {"method": "r²SCAN", "program": "our DFT code", "energy_above_hull_meV_per_atom": 87, "magnetic_order": "antiferromagnetic"}, "run_times": {"this_property": ["Our DFT code, r²SCAN single point with Bader charges (18 atoms, 240 k-points, spin-polarised): 1.9 min on 16 vCPUs (Intel Xeon)."]}}